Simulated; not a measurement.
{"title": "The resistivity that dilute S adds to W", "method": "Plane-wave PAW DFT in our DFT code, at 570 eV with a Fermi–Dirac smearing of 0.1 eV. In a small cell of 64 sites, r²SCAN relaxed each defect from one or more shaken starts with no symmetry, and the lowest end was searched for lower electronic and magnetic states in each functional but LAK, which is run without spin, and only where r²SCAN finds no moment. A moment that gains under 0.01 eV is dropped. That form, and up to two within 0.2 eV of it, were then relaxed with their symmetry held in a large cell of 216 sites at the crystal's own lattice, which chose between them. The resistivity is that of a lone defect in the infinite metal, to all orders in the large cell's self-consistent potential (on 3×3×3 k-points), and is averaged over its equivalent sites and orientations. One at.% is one defect for each 100 of the crystal's atoms. PBEsol, RPBE and LAK take the same structure, scaled to their own volume of the crystal. It's the cold, dilute limit, with no phonons, clusters or Kondo effect, and with no spin–orbit coupling unless that is named.", "our tests": "In our r²SCAN tests on about ten symmetric defects in six good metals, a denser mesh or a smearing of 0.04 eV changed the resistivity by at most 2%, and a cell of half the size by at most 4% (or 5% for one very weak scatterer). On 28 impurities' places, about twice as many fresh starts of the same kinds found nothing lower by more than about 0.01 eV, but other kinds of start often did. The functionals' spread is no bound on the error. Every guest between the sites also had a separate search, which began with it in a host atom's place. That found a lower form for about one in twelve, all in compounds, and their records give that form or tell of it. About half of all the guests between the sites also had a wider search in VASP, which led to a form lower than ours for about 4% of them, so some of the rest probably have one too. Where H, B, C, N, O, F, P, S, Cl or Ar stands for a host atom, it was also searched from farther off that site. That found a lower form or pair at about one site in five, as their records say. Other guests had that search only in a few roomy hosts. About 600 of the searched sites also had a wider search in VASP, which led to a still lower form or pair at about 4% of them, so some of the rest probably have one too.", "lab check": "This method passed its lab check on elemental metals. The main method differed from the measured residual resistivities of 67 solutes and vacancies, in 12 elemental metals, by 30% on average, where our limit for passing is 35%. The 6 vacancies were off by a factor of 1.6 on average (5 too high), and the 12 solutes in cobalt by a factor of 1.6 on average (11 too low). The worst was a magnetic solute, too low by a factor of 4.9 in r²SCAN, but within a quarter in three other functionals. The main method differed from 6 less certain values, among them Ru's only two, by a factor of 2.3 on average. We found no measurement for Rh, Ir or a compound.", "host": {"formula": "W", "structure": "bcc", "space group": "Im-3m (229)", "a, b and c in r²SCAN, Å": [3.169, 3.169, 3.169]}, "defects": [{"defect": "S between the sites", "the added resistivity in the dilute limit, in µΩ·cm per at.%, as a mean over directions": {"r²SCAN": 18.4, "PBEsol": 15.2, "RPBE": 17.9, "LAK": 22.7}, "the methods' range, as % of their mean": 40, "that resistivity from the small cell, in r²SCAN": {"relaxed": 18.6, "relaxed, with spin–orbit coupling": 22.8}, "the relaxed defect, in r²SCAN": {"nearest atoms' distances from it, Å (and those of their sites in the perfect crystal)": ["2 W at 2.12 (1.58)", "4 W at 2.31 (2.24)"], "largest move of a host atom, Å": 0.53, "swelling of the crystal at a fixed number of sites, Å³, from the stress": 19.1, "Bader charge, e": -1.39}, "search": {"starts": 3, "of which ended in this form": 3}, "doubts": ["Some of these results are doubtful; see the notes after them."], "notes_on_the_results": {"doubts": ["Its r²SCAN energy of formation is about 0.4 eV lower than in the small cell, and so may not have converged.", "Spin–orbit coupling, which these values lack, raises the small cell's by 23%."]}}, {"defect": "S on the W site", "the added resistivity in the dilute limit, in µΩ·cm per at.%, as a mean over directions": {"r²SCAN": 10.6, "PBEsol": 9.06, "RPBE": 9.67, "LAK": 12.7}, "the methods' range, as % of their mean": 35, "that resistivity from the small cell, in r²SCAN": {"relaxed": 10.8, "with the host's atoms left on their sites": 10.9, "relaxed, with spin–orbit coupling": 15.8}, "the relaxed defect, in r²SCAN": {"nearest atoms' distances from it, Å (and those of their sites in the perfect crystal)": ["4 W at 2.48 (2.50)", "1 W at 2.74 (2.68)", "4 W at 3.05 (3.05)"], "largest move of a host atom, Å": 0.06, "distance from the site's middle, Å": 0.48, "swelling of the crystal at a fixed number of sites, Å³, from the stress": -1.0, "Bader charge, e": -0.99}, "search": {"starts": 2, "of which ended in this form": 2}, "doubts": ["Some of these results are doubtful; see the notes after them."], "notes_on_the_results": {"doubts": ["Spin–orbit coupling, which these values lack, raises the small cell's by 46%."]}}], "where it sits": {"about": "Each place's energy over the lowest one's, in eV, with any host atom that it replaces returned to the crystal. Vibrations are left out, and this doesn't say how much dissolves.", "between the sites": {"r²SCAN": 3.26, "PBEsol": 3.48, "RPBE": 3.25}, "on the W site": {"r²SCAN": 0.0, "PBEsol": 0.0, "RPBE": 0.0}}, "series": ["The resistivity of S between the sites in conductors for wiring", "The resistivity of foreign atoms between the sites of W", "The resistivity of S in place of an atom in conductors for wiring", "The resistivity of foreign atoms on the W site of W"], "structures, in r²SCAN": {"crystal": {"primitive vectors, Å": [[-1.5845, 1.5845, 1.5845], [1.5845, -1.5845, 1.5845], [1.5845, 1.5845, -1.5845]], "atoms, Å": ["W 0 0 0"], "supercell, in primitive vectors": [[6, 0, 0], [0, 6, 0], [0, 0, 6]]}, "S between the sites": {"place in the crystal, Å": [1.584, 1.584, 0.0], "nearest atoms, from there": ["S 0 0 0", "W 0 0 -2.119", "W 0 0 2.119", "W -1.634 -1.634 0", "W 1.634 -1.634 0", "W -1.634 1.634 0", "W 1.634 1.634 0", "W 0 -3.184 1.622", "W 3.184 0 -1.622", "W -3.184 0 -1.622", "W -3.184 0 1.622", "W 0 3.184 -1.622", "W 3.184 0 1.622", "W 0 3.184 1.622", "W 0 -3.184 -1.622", "W 1.637 1.637 -3.246", "W -1.637 1.637 -3.246", "W -1.637 -1.637 3.246", "W 1.637 -1.637 3.246", "W -1.637 1.637 3.246", "W 1.637 1.637 3.246", "W 1.637 -1.637 -3.246", "W -1.637 -1.637 -3.246"]}, "S on the W site": {"place in the crystal, Å": [0.0, 0.0, 0.0], "nearest atoms, from there": ["S 0 0.484 0", "W 1.578 1.575 -1.578", "W -1.578 1.575 -1.578", "W -1.578 1.575 1.578", "W 1.578 1.575 1.578", "W -1.59 -1.581 1.59", "W 1.59 -1.581 1.59", "W 1.59 -1.581 -1.59", "W -1.59 -1.581 -1.59", "W 0 -3.156 0", "W 3.204 -0.025 0", "W -3.204 -0.025 0", "W 0 -0.025 3.204", "W 0 -0.025 -3.204", "W 0 3.225 0", "W 0 -3.166 3.163", "W -3.164 -0.002 3.164", "W 3.164 -0.002 3.164", "W 0 -3.166 -3.163", "W 3.164 -0.002 -3.164", "W 3.163 -3.166 0", "W -3.164 -0.002 -3.164", "W -3.163 -3.166 0", "W 0 3.162 -3.168", "W 3.168 3.162 0", "W -3.168 3.162 0", "W 0 3.162 3.168"]}}, "run_times": ["r²SCAN relaxation of the perfect crystal in our DFT code (1 atoms): 5 s on 8 vCPUs (AMD EPYC).", "r²SCAN relaxations from several starts, without symmetry, in our DFT code, 2 runs (64 to 65 atoms): 688 to 1,017 s each on 16 vCPUs (AMD EPYC).", "r²SCAN search for lower electronic states in our DFT code, 2 runs (64 to 65 atoms): 588 to 1,301 s each on 16 vCPUs (AMD EPYC, Intel Xeon).", "PBEsol stresses of the perfect crystal, for its volume, in our DFT code (1 atoms): 7 s on 8 vCPUs (AMD EPYC).", "PBEsol search for lower electronic states in our DFT code, 2 runs (64 to 65 atoms): 166 to 367 s each on 16 vCPUs (AMD EPYC).", "RPBE stresses of the perfect crystal, for its volume, in our DFT code (1 atoms): 7 s on 8 vCPUs (AMD EPYC).", "RPBE search for lower electronic states in our DFT code, 2 runs (64 to 65 atoms): 193 to 433 s each on 16 vCPUs (AMD EPYC).", "r²SCAN relaxation in our DFT code, 2 runs (216 to 217 atoms): 259 to 682 s each on 16 vCPUs (AMD EPYC).", "r²SCAN residual resistivity in our DFT code, 5 runs (64 to 217 atoms): 58 to 465 s each on 16 vCPUs (AMD EPYC).", "PBEsol residual resistivity in our DFT code, 2 runs (216 to 217 atoms): 359 to 372 s each on 16 vCPUs (AMD EPYC).", "RPBE residual resistivity in our DFT code, 2 runs (216 to 217 atoms): 403 to 407 s each on 16 vCPUs (AMD EPYC).", "LAK stresses of the perfect crystal, for its volume, in our DFT code (1 atoms): 7 s on 8 vCPUs (AMD EPYC).", "LAK residual resistivity in our DFT code (217 atoms): 307 s on 16 vCPUs (AMD EPYC).", "r²SCAN+SOC residual resistivity in our DFT code, 2 runs (64 to 65 atoms): 340 to 455 s each on 16 vCPUs (AMD EPYC).", "r²SCAN single point on the perfect supercell in our DFT code, 2 runs (64 to 216 atoms): 17 to 71 s each on 16 vCPUs (AMD EPYC).", "PBEsol single point on the perfect supercell in our DFT code (216 atoms): 71 s on 16 vCPUs (AMD EPYC).", "RPBE single point on the perfect supercell in our DFT code (216 atoms): 62 s on 16 vCPUs (AMD EPYC).", "r²SCAN stresses of the perfect crystal, for its volume, in our DFT code (1 atoms): 6 s on 8 vCPUs (AMD EPYC).", "LAK residual resistivity in our DFT code, in which at least one calculation stopped for want of memory: 290 s on 16 vCPUs (AMD EPYC).", "LAK residual resistivity in our DFT code (216 atoms): 28 s on one H100."]}